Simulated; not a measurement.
{"formula": "FrPaO3", "space_group": "Pm-3m", "property": "refractive index and optical absorption", "method": {"name": "r²SCAN by independent particles, moved to HSE06's gap, without excitons, local fields, phonons or spin–orbit coupling", "program": "dft", "known_error": "In our tests on 54 crystals with direct gaps over 1.2 eV, it missed the refractive index measured below the gap by 3% on average, while Abbe numbers were about a quarter too high, and absorption near the edge was often only half the measured."}, "notes": ["If p, d or f levels of Pa form a band edge, spin–orbit coupling mixes them, which can brighten a weak or forbidden transition, though not one that parity forbids. r²SCAN misplaces the f levels of Pa, so the transitions from or to them are unreliable.", "The onsets share the error of HSE06's gap. In our three tests on gaps that end in an empty f level, HSE06 without spin–orbit coupling lay 0 to 1.1 eV above the measured optical gap.", "The remaining notes are on the crystal's structure and ground state.", "Nearly all the compounds of Fr from which the hull is built are copies of like elements' compounds, so a missing competing phase is likelier than usual.", "Few compounds of Pa have been made, so a missing competing phase is likelier than usual.", "Where empty 5f levels set the gap, that in r²SCAN can be far narrower than a hybrid functional's, and we haven't tested it against measurement.", "With spin–orbit coupling a gap in r²SCAN is usually too narrow, so it needn't be nearer the real one than the gap without."], "caution": "Some of these results are doubtful; see the notes after them.", "structure": {"cell": {"a": 4.459}, "sites": [["Fr", "1a", 0, 0, 0], ["Pa", "1b", 0.5, 0.5, 0.5], ["O", "3c", 0, 0.5, 0.5]], "relaxed_in": "r²SCAN", "starting_structure": "a guess, made by putting other elements into another crystal's structure, with its cell estimated from like compounds, by learned potentials and a fit to DFT's volumes"}, "values": {"refractive_index_at_long_wavelengths": 2.07, "electronic_permittivity": 4.28, "refractive_index_at_589_nm": 2.11, "abbe_number": 33, "onset_of_direct_absorption_at_1_per_μm_eV": 5.04, "onset_above_band_gap_eV": 0.54, "onset_of_direct_absorption_at_10_per_μm_eV": 5.27, "direct_absorption_at_589_nm_per_μm": 0, "efficiency_of_an_ideal_solar_cell_0.5_μm_thick_by_direct_absorption_percent": 0.0}, "ground_state": {"method": "r²SCAN", "program": "dft", "energy_above_hull_meV_per_atom": 0, "magnetic_order": "none"}, "notes_on_the_results": {"notes": ["Every transition is moved up by 1.55 eV, which makes the least direct gap 4.65 eV, as in HSE06. The band gap in HSE06 is 4.50 eV, and without phonons nothing is absorbed between the two.", "The transition across r²SCAN's least direct gap, at Γ, is forbidden or nearly so: its Kane energy 2|p|²/m is under 0.01 eV. The first transition at that point whose mean Kane energy is 1 eV or more lies 1.81 eV higher.", "Direct absorption that is under 1 per μm, but can still matter in a thick piece, begins at the least direct gap of 4.65 eV.", "Up to 12 eV, the mean ε₂, smoothed by 0.1 eV, has peaks of 5.3 at 5.6 eV, 5.5 at 7.6 eV, 4.6 at 8.5 eV and 4.7 at 11.0 eV.", "Spin–orbit coupling, which is left out, narrows the least direct gap by 0.55 eV, and may move the onsets by as much."]}, "run_times": {"this_property": ["HSE06 single point with band energies (5 atoms, 5×5×5 k-mesh, bands at 4 k-points): 2.9 min on 16 vCPUs (Intel Xeon).", "r²SCAN single point with independent-particle optics, 2 runs (5 atoms, 256 k-points): 4 s (1 k-point for the optics, 22 empty bands) and 18 s (31 empty bands, k·p interpolation between the k-points) on 4 vCPUs (AMD EPYC).", "Together these used 48 vCPU-minutes."]}}